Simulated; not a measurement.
{"formula": "Sr2Rh4SnGe3", "space_group": "P-4m2", "property": "plasma frequency and Fermi velocity", "method": {"name": "r²SCAN", "program": "The DFT code and BoltzTraP2 26.3.1", "known_error": "In our tests on 28 metals, its plasma frequencies missed the measured ones by 13% in the median and were mostly too high, most of all in the magnets Fe and FeSn, at 1.7 and 2.6 times the measured."}, "notes": ["BoltzTraP2 interpolated the bands from 115 irreducible k-points. The sums over the Fermi surface are at 300 K, without spin–orbit coupling. The plasma frequency is Drude's, unscreened. All electrons are taken to have one mean free path λ, which isn't calculated. Correlations that make electrons heavier are left out."], "values": {"plasma_frequency_eV": 3.54, "rms_fermi_velocity_1e5_m_per_s": 4.58, "resistivity_times_mean_free_path_1e-16_ohm_m2": 19.3, "lowest_plasma_frequency_eV": 2.01, "highest_plasma_frequency_eV": 4.1, "resistivity_times_mean_free_path_along_best_axis_1e-16_ohm_m2": 14.4, "resistivity_times_mean_free_path_along_worst_axis_1e-16_ohm_m2": 60.2}, "structure": {"cell": {"a": 4.326, "c": 10.412}, "sites": [["Sr", "2g", 0, 0.5, 0.2437], ["Rh", "1a", 0, 0, 0], ["Rh", "1b", 0.5, 0.5, 0], ["Rh", "2g", 0, 0.5, 0.6389], ["Sn", "1c", 0.5, 0.5, 0.5], ["Ge", "1d", 0, 0, 0.5], ["Ge", "2g", 0, 0.5, 0.8805]], "relaxed_in": "r²SCAN", "starting_structure": "a calculated one from the Alexandria database"}, "ground_state": {"method": "r²SCAN", "program": "dft", "energy_above_hull_meV_per_atom": 76, "magnetic_order": "none"}, "notes_on_the_results": {"notes": ["The plasma frequency is 4.10 eV in the ab plane and 2.01 along c, with a root mean square of 3.54. On their own k-mesh, these sums have 0.45 states per eV and atom at the Fermi level.", "The resistivity times λ is 14.4 × 10⁻¹⁶ Ω m² in the ab plane and 60.2 along c, with a harmonic mean of 19.3."]}, "run_times": {"this_property": ["r²SCAN single point with band energies (10 atoms, 256 k-points, bands at 50 k-points): 48 s on 4 vCPUs (Intel Xeon).", "r²SCAN single point with band energies, 2 runs (10 atoms, 256 k-points): 17 s (bands at 115 k-points) and 40 s (bands at 320 k-points) on 16 vCPUs (Intel Xeon).", "BoltzTraP2, band interpolation and Boltzmann transport, 2 runs (10 atoms, 11 bands): 4 s (50 irreducible k-points) and 5 s (115 irreducible k-points) on 4 vCPUs (AMD EPYC).", "Together these used 19 vCPU-minutes."]}}